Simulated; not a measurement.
{"material": "Cd on Ga₂AsSb(001)", "family": "semiconductors under one contact", "design": {"semiconductor": "Ga2AsSb", "face": "(001)", "contact": "Cd"}, "name": "Cd on Ga₂AsSb(001)", "semiconductor": "Ga2AsSb", "semiconductor_face": "(001)", "contact": "Cd", "contact_structure": "hcp", "contact_space_group": "P6_3/mmc", "spin": "none, so any magnetic order is left out", "terminating_element": null, "segregated_element": null, "method": "Periodic cells of alternating semiconductor and contact, each with two interfaces and its own orientation of the contact, which takes the strain. The learned potential PET-MAD chose each cell's endings and arrangement. Our DFT code then relaxed all but the semiconductor's middle in r²SCAN (PAW, 480 eV). A barrier joins r²SCAN's Fermi level to the bulk's HSE06 band edges through the electrostatic potential in that middle, with spin–orbit coupling in the valence edge. It and the interface energy are means of the cell's two interfaces. The interface energy is against the bulk semiconductor and the strained contact, whose strain energy is the learned potential's, at the chemical potentials given, and against the pure element for any added atoms. A relaxation has settled once its forces are under 0.12 eV/Å and the next step promises under 0.03 eV, or once they are under 0.35 eV/Å and two steps have gained under 0.03 eV.", "check_against_measurements": {"summary": "The calculated electron barriers were compared with 84 published values, for cleanly laid metals and a few silicides on 16 semiconductors, and their difference between two semiconductors under one contact was 0.42 eV off (root mean square), or 0.38 eV without two partly finished cases. Diamond, SiC, GaN and ZnO were then set aside, as their barriers had been 0.6 to 1.2 eV off in separate checks of changing the contact, and on the other eleven it was 0.30 eV off, against 0.58 eV for predicting none, with barriers that were 0.16 eV too low on average, and nearly 0.4 eV on ZnS, ZnTe and CdTe. The difference between two contacts on one III–V crystal was worse than predicting none, and so was that between two nitrides or other such compounds on Si or Ge. On Ge, counting a later comparison, six of the seven contacts that were calculated under 0.35 eV measure 0.49 to 0.60. The ordered alloys, InAs, GaSb, AlSb, AlP, BP, BAs, BeTe, CdSe, the polar faces of CdS, compound contacts on any of these but Si and Ge, hole barriers, interface energies and the effect of changing the face are unchecked.", "properties": {"electron barrier": {"bar": "missed, with an error in a change of 0.42 eV, against a bar of 0.40 and 1.50 for predicting no change, once two partly finished cases are counted", "least_change_taken_as_resolved": "0.45 eV"}}, "failed": {"a barrier's change between two contacts on one III–V crystal": "an error in a change of 0.22 eV, against a bar of 0.40 and 0.17 for predicting no change", "a barrier's change between two nitrides or other such compounds on Si or Ge": "an error in a change of 0.36 eV, against a bar of 0.40 and 0.26 for predicting no change"}}, "notes": ["arsenic's chemical potential is against its layers as r²SCAN relaxed them, which lie much further apart than in grey arsenic", "every interface is clean and at 0 K; the search lets the outer 3 to 4 Å of each crystal mix, which for a reactive metal can take up most or all of the contact, as that may be only 11 Å thick", "the search is short and can miss the lowest arrangement, and the barriers have no image lowering or band bending", "the k-mesh is shifted to leave out the zone's centre, so states at a band's very edge aren't sampled; a negative barrier means that the Fermi level lies in the band, and its size is rough", "VASP supplied the band edges' small steps from the k-mesh to the true extrema, and the spin–orbit shift", "Ga₂AsSb is an ordered crystal, which stands for the alloy with equal parts", "a parent compound's calculated gap is 0.2 to 0.4 eV too narrow, so this crystal's is probably narrower than the real alloy's"], "caution": "Some of these results are doubtful; see the notes after them.", "electron_barrier_eV": 0.37, "hole_barrier_eV": 0.04, "hse06_band_gap_eV": 0.41, "interface_energy_J_per_m2": 0.47, "values_are": "means over the cells", "cells_without_a_result": 0, "barrier_standard_error_eV": 0.07, "barrier_standard_error_is": "from the 0.14 eV by which such a contact's cells usually scatter", "chemical_potentials_against_the_elements_eV": {"Ga": -0.2, "As": -0.41, "Sb": -0.41, "Cd": 0.0}, "cells": [{"contact_face": "(10-10)", "contact_strains_percent": [2.2, -0.4], "area_angstrom2": 69.7, "formula": "As20Cd40Ga32Sb16", "electron_barrier_eV": 0.5, "hole_barrier_eV": -0.09, "interface_energy_J_per_m2": 0.41, "k_mesh": [4, 4, 1], "largest_force_eV_per_angstrom": 0.063, "relaxation_settled": true, "thickest_mixed_layer_angstrom": 0.0, "contact_atoms": 40, "contact_atoms_over_3.6_angstrom_from_the_semiconductors": 32, "structure_from_the_learned_potential": {"lattice_angstrom": [[8.351, 0.0, 0.0], [0.0, 8.351, 0.0], [1.114, 3.166, 38.825]], "species": ["Cd", "Cd", "Cd", "Cd", "Cd", "Cd", "Cd", "Cd", "Cd", "Cd", "Cd", "Cd", "As", "As", "As", "As", "Ga", "Ga", "Ga", "Ga", "Sb", "Sb", "Sb", "Sb", "Ga", "Ga", "Ga", "Ga", "As", "As", "As", "As", "Ga", "Ga", "Ga", "Ga", "Sb", "Sb", "Sb", "Sb", "Ga", "Ga", "Ga", "Ga", "As", "As", "As", "As", "Ga", "Ga", "Ga", "Ga", "Sb", "Sb", "Sb", "Sb", "Ga", "Ga", "Ga", "Ga", "As", "As", "As", "As", "Ga", "Ga", "Ga", "Ga", "Sb", "Sb", "Sb", "Sb", "Ga", "Ga", "Ga", "Ga", "As", "As", "As", "As", "Cd", "Cd", "Cd", "Cd", "Cd", "Cd", "Cd", "Cd", "Cd", "Cd", "Cd", "Cd", "Cd", "Cd", "Cd", "Cd", "Cd", "Cd", "Cd", "Cd", "Cd", "Cd", "Cd", "Cd", "Cd", "Cd", "Cd", "Cd"], "cartesian_positions_angstrom": [[6.354, 3.648, -15.594], [2.179, 7.823, -15.594], [0.564, 2.018, -15.491], [4.74, 6.193, -15.491], [3.589, 2.225, -15.525], [7.765, 6.401, -15.525], [6.153, 0.621, -15.469], [1.977, 4.797, -15.47], [8.341, 4.2, -13.389], [4.165, 8.376, -13.389], [0.002, 0.03, -13.374], [4.178, 4.206, -13.374], [2.082, 4.18, -11.837], [6.258, 8.356, -11.837], [6.265, 4.176, -11.839], [2.09, 8.352, -11.839], [6.262, 6.265, -10.481], [2.085, 2.089, -10.482], [2.086, 6.267, -10.48], [6.262, 2.092, -10.48], [4.173, 6.264, -8.872], [8.35, 2.089, -8.872], [4.174, 2.093, -8.873], [8.351, 6.269, -8.873], [0.0, 0.003, -7.293], [0.0, 4.179, -7.295], [4.176, 0.003, -7.295], [4.176, 4.179, -7.293], [6.264, 8.351, -5.906], [6.264, 4.176, -5.906], [2.088, 0.0, -5.906], [2.088, 4.176, -5.906], [6.264, 6.264, -4.532], [6.264, 2.088, -4.532], [2.088, 6.264, -4.532], [2.088, 2.088, -4.532], [8.351, 6.264, -2.952], [0.0, 2.088, -2.952], [4.176, 6.264, -2.952], [4.176, 2.088, -2.952], [0.0, 0.0, -1.374], [0.0, 4.176, -1.374], [4.176, 0.0, -1.374], [4.176, 4.176, -1.374], [6.264, 8.351, -0.0], [6.264, 4.176, -0.0], [2.088, 0.0, -0.0], [2.088, 4.176, -0.0], [6.264, 6.264, 1.374], [6.264, 2.088, 1.374], [2.088, 6.264, 1.374], [2.088, 2.088, 1.374], [8.351, 6.264, 2.953], [0.0, 2.088, 2.953], [4.176, 6.264, 2.953], [4.176, 2.088, 2.953], [0.0, 0.0, 4.532], [0.0, 4.176, 4.532], [4.176, 0.0, 4.532], [4.176, 4.176, 4.532], [6.264, 8.351, 5.905], [6.264, 4.176, 5.905], [2.088, 0.0, 5.905], [2.088, 4.176, 5.905], [6.263, 6.264, 7.294], [6.265, 2.088, 7.291], [2.089, 6.264, 7.291], [2.087, 2.089, 7.294], [0.002, 6.261, 8.872], [4.177, 2.086, 8.872], [4.174, 6.26, 8.874], [8.351, 2.084, 8.874], [0.003, 8.347, 10.476], [4.179, 4.171, 10.477], [8.35, 4.174, 10.478], [4.174, -0.002, 10.477], [6.266, -0.011, 11.832], [2.09, 4.164, 11.832], [6.261, 4.176, 11.84], [2.085, 0.001, 11.84], [2.117, 6.259, 13.365], [6.292, 2.084, 13.366], [6.268, 6.254, 13.388], [2.092, 2.078, 13.389], [2.685, 4.054, 15.485], [6.861, -0.122, 15.485], [4.307, 1.506, 15.512], [0.132, 5.681, 15.511], [8.255, 2.645, 15.495], [4.079, 6.82, 15.495], [5.727, 4.274, 15.596], [1.551, 0.098, 15.596], [4.133, 3.152, 18.103], [2.155, 5.363, 18.07], [6.331, 1.186, 18.07], [8.309, 7.327, 18.102], [5.288, 6.258, 18.138], [3.247, 8.392, 18.112], [7.423, 4.216, 18.113], [1.113, 2.083, 18.138], [3.226, 4.324, 20.708], [1.105, 6.381, 20.686], [5.28, 2.205, 20.686], [7.402, 8.5, 20.708], [4.361, 7.407, 20.753], [2.178, 1.06, 20.72], [6.354, 5.236, 20.721], [8.537, 3.231, 20.752]]}, "structure_relaxed_in_r2scan": {"lattice_angstrom": [[8.351, 0.0, 0.0], [0.0, 8.351, 0.0], [1.534, 3.273, 38.888]], "species": ["Cd", "Cd", "Cd", "Cd", "Cd", "Cd", "Cd", "Cd", "Cd", "Cd", "Cd", "Cd", "As", "As", "As", "As", "Ga", "Ga", "Ga", "Ga", "Sb", "Sb", "Sb", "Sb", "Ga", "Ga", "Ga", "Ga", "As", "As", "As", "As", "Ga", "Ga", "Ga", "Ga", "Sb", "Sb", "Sb", "Sb", "Ga", "Ga", "Ga", "Ga", "As", "As", "As", "As", "Ga", "Ga", "Ga", "Ga", "Sb", "Sb", "Sb", "Sb", "Ga", "Ga", "Ga", "Ga", "As", "As", "As", "As", "Ga", "Ga", "Ga", "Ga", "Sb", "Sb", "Sb", "Sb", "Ga", "Ga", "Ga", "Ga", "As", "As", "As", "As", "Cd", "Cd", "Cd", "Cd", "Cd", "Cd", "Cd", "Cd", "Cd", "Cd", "Cd", "Cd", "Cd", "Cd", "Cd", "Cd", "Cd", "Cd", "Cd", "Cd", "Cd", "Cd", "Cd", "Cd", "Cd", "Cd", "Cd", "Cd"], "cartesian_positions_angstrom": [[6.337, 3.722, -15.448], [2.162, 7.897, -15.448], [0.511, 2.046, -15.556], [4.687, 6.222, -15.556], [3.559, 2.284, -15.528], [7.735, 6.46, -15.528], [6.107, 0.709, -15.418], [1.931, 4.885, -15.418], [8.334, 4.28, -13.354], [4.158, 8.456, -13.354], [-0.014, 0.119, -13.356], [4.162, 4.295, -13.356], [2.074, 4.178, -11.828], [6.25, 8.353, -11.828], [6.253, 4.168, -11.827], [2.077, 8.344, -11.826], [6.265, 6.26, -10.472], [2.089, 2.085, -10.472], [2.089, 6.261, -10.463], [6.264, 2.085, -10.463], [4.178, 6.26, -8.876], [8.354, 2.084, -8.876], [4.175, 2.086, -8.876], [8.351, 6.262, -8.876], [0.0, -0.001, -7.29], [0.0, 4.174, -7.292], [4.176, -0.002, -7.292], [4.176, 4.174, -7.291], [6.264, 8.351, -5.906], [6.264, 4.176, -5.906], [2.088, 0.0, -5.906], [2.088, 4.176, -5.906], [6.264, 6.264, -4.532], [6.264, 2.088, -4.532], [2.088, 6.264, -4.532], [2.088, 2.088, -4.532], [8.351, 6.264, -2.952], [0.0, 2.088, -2.952], [4.176, 6.264, -2.952], [4.176, 2.088, -2.952], [0.0, 0.0, -1.374], [0.0, 4.176, -1.374], [4.176, 0.0, -1.374], [4.176, 4.176, -1.374], [6.264, 8.351, -0.0], [6.264, 4.176, -0.0], [2.088, 0.0, -0.0], [2.088, 4.176, -0.0], [6.264, 6.264, 1.374], [6.264, 2.088, 1.374], [2.088, 6.264, 1.374], [2.088, 2.088, 1.374], [8.351, 6.264, 2.953], [0.0, 2.088, 2.953], [4.176, 6.264, 2.953], [4.176, 2.088, 2.953], [0.0, 0.0, 4.532], [0.0, 4.176, 4.532], [4.176, 0.0, 4.532], [4.176, 4.176, 4.532], [6.264, 8.351, 5.905], [6.264, 4.176, 5.905], [2.088, 0.0, 5.905], [2.088, 4.176, 5.905], [6.266, 6.266, 7.292], [6.265, 2.089, 7.29], [2.09, 6.265, 7.29], [2.09, 2.09, 7.292], [0.003, 6.277, 8.877], [4.179, 2.101, 8.877], [4.177, 6.281, 8.875], [8.353, 2.105, 8.875], [0.001, 8.37, 10.462], [4.176, 4.194, 10.462], [8.348, 4.192, 10.474], [4.172, 0.017, 10.474], [6.271, 0.012, 11.826], [2.095, 4.188, 11.826], [6.258, 4.188, 11.834], [2.082, 0.012, 11.834], [2.199, 6.272, 13.356], [6.375, 2.096, 13.356], [6.378, 6.275, 13.35], [2.202, 2.099, 13.35], [2.796, 4.07, 15.394], [6.972, -0.105, 15.394], [4.365, 1.518, 15.544], [0.19, 5.694, 15.543], [8.311, 2.672, 15.527], [4.135, 6.848, 15.527], [5.768, 4.296, 15.446], [1.592, 0.12, 15.446], [4.033, 2.953, 18.192], [1.915, 4.999, 18.097], [6.091, 0.823, 18.097], [8.209, 7.129, 18.192], [5.133, 6.012, 18.193], [3.05, 8.094, 18.127], [7.225, 3.918, 18.127], [0.958, 1.837, 18.193], [3.195, 4.177, 20.724], [1.11, 6.265, 20.703], [5.286, 2.089, 20.703], [7.371, 8.353, 20.724], [4.262, 7.198, 20.796], [2.262, 0.997, 20.676], [6.438, 5.173, 20.676], [8.438, 3.023, 20.796]]}}, {"contact_face": "(0001)", "contact_strains_percent": [3.3, -5.0], "area_angstrom2": 104.6, "formula": "As33Cd84Ga56Sb24", "electron_barrier_eV": 0.25, "hole_barrier_eV": 0.16, "interface_energy_J_per_m2": 0.54, "k_mesh": [4, 2, 1], "largest_force_eV_per_angstrom": 0.045, "relaxation_settled": true, "thickest_mixed_layer_angstrom": 1.6, "contact_atoms": 84, "contact_atoms_over_3.6_angstrom_from_the_semiconductors": 61, "structure_from_the_learned_potential": {"lattice_angstrom": [[4.176, 4.176, 0.0], [-12.527, 12.527, 0.0], [2.955, -5.745, 45.904]], "species": ["Cd", "Cd", "Cd", "Cd", "Cd", "Cd", "Cd", "Cd", "Cd", "Cd", "Cd", "Cd", "Cd", "Cd", "Cd", "Cd", "Cd", "Cd", "Cd", "Cd", "Cd", "Cd", "Cd", "Cd", "Cd", "As", "Cd", "As", "Cd", "Cd", "Ga", "Ga", "Ga", "Ga", "As", "As", "As", "As", "As", "As", "Ga", "Ga", "Ga", "Ga", "Ga", "Ga", "Sb", "Sb", "Sb", "Sb", "Sb", "Sb", "Ga", "Ga", "Ga", "Ga", "Ga", "Ga", "As", "As", "As", "As", "As", "As", "Ga", "Ga", "Ga", "Ga", "Ga", "Ga", "Sb", "Sb", "Sb", "Sb", "Sb", "Sb", "Ga", "Ga", "Ga", "Ga", "Ga", "Ga", "As", "As", "As", "As", "As", "As", "Ga", "Ga", "Ga", "Ga", "Ga", "Ga", "Sb", "Sb", "Sb", "Sb", "Sb", "Sb", "Ga", "Ga", "Ga", "Ga", "Ga", "Ga", "As", "As", "As", "As", "As", "As", "Ga", "Ga", "Ga", "Ga", "Ga", "Ga", "Sb", "Sb", "Sb", "Sb", "Sb", "Sb", "Ga", "Ga", "Ga", "Ga", "Ga", "Ga", "As", "As", "As", "As", "As", "As", "Ga", "Ga", "Ga", "Cd", "Ga", "Cd", "As", "Cd", "Cd", "Cd", "Cd", "Cd", "Cd", "Cd", "Cd", "Cd", "Cd", "Cd", "Cd", "Cd", "Cd", "Cd", "Cd", "Cd", "Cd", "Cd", "Cd", "Cd", "Cd", "Cd", "Cd", "Cd", "Cd", "Cd", "Cd", "Cd", "Cd", "Cd", "Cd", "Cd", "Cd", "Cd", "Cd", "Cd", "Cd", "Cd", "Cd", "Cd", "Cd", "Cd", "Cd", "Cd", "Cd", "Cd", "Cd", "Cd", "Cd", "Cd", "Cd", "Cd", "Cd"], "cartesian_positions_angstrom": [[-8.586, 14.022, -19.24], [-5.312, 9.853, -18.929], [-8.006, 10.77, -19.114], [-5.982, 12.965, -18.907], [-7.4, 7.79, -18.948], [3.46, 4.483, -18.588], [-4.049, 4.146, -18.645], [-1.33, 3.297, -18.568], [1.364, 2.42, -18.562], [-2.614, 9.08, -18.448], [-10.586, 11.781, -18.576], [-1.967, 6.188, -18.058], [0.751, 5.359, -18.257], [-4.783, 6.955, -17.949], [-8.296, 12.292, -16.579], [-4.993, 11.816, -16.451], [-5.851, 8.86, -16.06], [-9.181, 15.145, -15.852], [-11.22, 13.063, -15.957], [2.505, 5.598, -15.753], [-0.239, 6.905, -15.633], [-3.154, 7.078, -15.458], [-2.01, 4.346, -15.358], [-6.486, 14.311, -15.544], [0.656, 3.246, -15.076], [-8.075, 9.914, -14.892], [-5.391, 5.572, -14.633], [-3.838, 10.317, -14.502], [-8.209, 12.279, -13.467], [-0.095, 0.186, -13.386], [-4.199, 8.188, -13.187], [-4.04, 12.363, -13.087], [-0.162, 5.01, -13.071], [-0.085, 7.619, -12.963], [-10.396, 12.566, -12.015], [1.93, 4.239, -11.896], [-6.141, 12.548, -11.871], [-2.178, 4.189, -11.804], [-2.154, 8.314, -11.745], [-6.185, 8.328, -11.734], [2.073, 2.08, -10.571], [-10.408, 10.516, -10.562], [-2.052, 2.081, -10.445], [-6.231, 10.499, -10.447], [-2.08, 10.424, -10.377], [-2.179, 6.235, -10.373], [-8.343, 14.636, -8.958], [-8.355, 10.472, -8.899], [-0.006, 6.247, -8.882], [0.041, 2.075, -8.88], [-4.18, 10.448, -8.83], [-4.209, 6.239, -8.771], [-8.351, 8.389, -7.292], [-8.35, 12.562, -7.317], [-4.179, 4.126, -7.26], [-4.182, 8.363, -7.258], [0.002, -0.018, -7.305], [0.006, 4.166, -7.295], [-6.264, 12.527, -5.906], [-10.439, 12.527, -5.906], [-2.088, 8.351, -5.906], [-6.264, 8.351, -5.906], [2.088, 4.176, -5.906], [-2.088, 4.176, -5.906], [-6.264, 10.439, -4.532], [-10.439, 10.439, -4.532], [-2.088, 6.264, -4.532], [-6.264, 6.264, -4.532], [-10.439, 14.615, -4.532], [2.088, 6.264, -4.532], [-4.176, 10.439, -2.952], [-8.351, 10.439, -2.952], [0.0, 6.264, -2.952], [-4.176, 6.264, -2.952], [-8.351, 14.615, -2.952], [0.0, 2.088, -2.952], [-8.351, 8.351, -1.374], [-8.351, 12.527, -1.374], [-4.176, 4.176, -1.374], [-4.176, 8.351, -1.374], [0.0, 0.0, -1.374], [0.0, 4.176, -1.374], [-6.264, 12.527, -0.0], [-10.439, 12.527, -0.0], [-2.088, 8.351, -0.0], [-6.264, 8.351, -0.0], [2.088, 4.176, -0.0], [-2.088, 4.176, -0.0], [-6.264, 10.439, 1.374], [-10.439, 10.439, 1.374], [-2.088, 6.264, 1.374], [-6.264, 6.264, 1.374], [-10.439, 14.615, 1.374], [2.088, 6.264, 1.374], [-4.176, 10.439, 2.953], [-8.351, 10.439, 2.953], [0.0, 6.264, 2.953], [-4.176, 6.264, 2.953], [-8.351, 14.615, 2.953], [0.0, 2.088, 2.953], [-8.351, 8.351, 4.532], [-8.351, 12.527, 4.532], [-4.176, 4.176, 4.532], [-4.176, 8.351, 4.532], [0.0, 0.0, 4.532], [0.0, 4.176, 4.532], [-6.264, 12.527, 5.905], [-10.439, 12.527, 5.905], [-2.088, 8.351, 5.905], [-6.264, 8.351, 5.905], [2.088, 4.176, 5.905], [-2.088, 4.176, 5.905], [-6.271, 10.446, 7.27], [-10.454, 10.44, 7.284], [-2.062, 6.265, 7.288], [-6.24, 6.268, 7.273], [-10.466, 14.608, 7.294], [2.078, 6.26, 7.298], [-4.167, 10.467, 8.824], [-8.357, 10.443, 8.858], [-4.152, 6.275, 8.858], [-8.369, 14.593, 8.867], [-0.021, 2.059, 8.898], [0.004, 6.238, 8.91], [-4.132, 8.398, 10.399], [-4.132, 4.195, 10.456], [-8.336, 8.356, 10.428], [4.123, 4.124, 10.482], [-8.368, 12.512, 10.462], [-0.021, 4.133, 10.516], [-2.077, 8.512, 11.784], [-6.219, 8.435, 11.795], [-10.472, 12.44, 11.842], [-6.24, 12.516, 11.825], [-2.101, 4.17, 11.891], [2.061, 4.043, 11.908], [-6.195, 6.374, 13.167], [-10.44, 14.489, 13.234], [-6.241, 14.57, 13.263], [-2.136, 6.37, 13.293], [-6.274, 10.47, 13.273], [2.001, 6.209, 13.417], [-8.357, 14.316, 14.57], [-8.411, 9.828, 15.048], [-3.988, 11.032, 15.033], [-4.446, 5.827, 15.158], [0.236, 1.976, 15.246], [-1.597, 4.349, 15.492], [-0.129, 7.042, 15.449], [-2.82, 8.293, 15.424], [-5.747, 8.619, 15.516], [-6.619, 12.274, 15.621], [-9.774, 12.328, 15.824], [1.488, 4.656, 15.848], [-8.424, 16.081, 16.501], [-3.585, 4.739, 17.82], [-7.866, 11.116, 18.048], [-4.34, 7.522, 18.192], [-7.172, 8.291, 18.174], [-2.263, 9.674, 18.013], [-0.85, 4.05, 18.476], [1.891, 3.208, 18.507], [-5.75, 13.21, 18.411], [-5.059, 10.361, 18.3], [-1.576, 6.87, 18.494], [-8.471, 13.964, 18.802], [1.191, 6.182, 18.635], [-10.573, 11.914, 18.695], [-0.214, 1.238, 18.808], [-11.653, 12.645, 21.634], [-9.578, 14.726, 21.643], [0.246, 3.063, 21.53], [-2.455, 3.99, 21.464], [2.346, 5.135, 21.429], [-0.349, 6.059, 21.403], [-3.026, 6.975, 21.327], [-5.674, 7.916, 21.075], [-0.889, 9.066, 20.796], [-3.568, 10.0, 21.214], [-6.258, 10.93, 21.248], [-8.947, 11.788, 21.29], [-8.351, 8.825, 21.255], [-6.86, 13.864, 21.565], [-0.258, 1.341, 25.0], [1.854, 3.436, 24.367], [-0.818, 4.305, 24.3], [-3.477, 5.325, 24.208], [1.301, 6.376, 24.225], [-1.378, 7.401, 24.108], [-4.078, 8.336, 23.977], [-6.791, 9.231, 23.965], [-1.999, 10.407, 23.962], [-4.655, 11.281, 24.529], [-7.376, 12.145, 24.442], [-10.082, 13.01, 24.592], [-9.462, 10.068, 24.356], [-7.98, 15.118, 24.394]]}, "structure_relaxed_in_r2scan": {"lattice_angstrom": [[4.176, 4.176, 0.0], [-12.527, 12.527, 0.0], [2.993, -5.915, 46.46]], "species": ["Cd", "Cd", "Cd", "Cd", "Cd", "Cd", "Cd", "Cd", "Cd", "Cd", "Cd", "Cd", "Cd", "Cd", "Cd", "Cd", "Cd", "Cd", "Cd", "Cd", "Cd", "Cd", "Cd", "Cd", "Cd", "As", "Cd", "As", "Cd", "Cd", "Ga", "Ga", "Ga", "Ga", "As", "As", "As", "As", "As", "As", "Ga", "Ga", "Ga", "Ga", "Ga", "Ga", "Sb", "Sb", "Sb", "Sb", "Sb", "Sb", "Ga", "Ga", "Ga", "Ga", "Ga", "Ga", "As", "As", "As", "As", "As", "As", "Ga", "Ga", "Ga", "Ga", "Ga", "Ga", "Sb", "Sb", "Sb", "Sb", "Sb", "Sb", "Ga", "Ga", "Ga", "Ga", "Ga", "Ga", "As", "As", "As", "As", "As", "As", "Ga", "Ga", "Ga", "Ga", "Ga", "Ga", "Sb", "Sb", "Sb", "Sb", "Sb", "Sb", "Ga", "Ga", "Ga", "Ga", "Ga", "Ga", "As", "As", "As", "As", "As", "As", "Ga", "Ga", "Ga", "Ga", "Ga", "Ga", "Sb", "Sb", "Sb", "Sb", "Sb", "Sb", "Ga", "Ga", "Ga", "Ga", "Ga", "Ga", "As", "As", "As", "As", "As", "As", "Ga", "Ga", "Ga", "Cd", "Ga", "Cd", "As", "Cd", "Cd", "Cd", "Cd", "Cd", "Cd", "Cd", "Cd", "Cd", "Cd", "Cd", "Cd", "Cd", "Cd", "Cd", "Cd", "Cd", "Cd", "Cd", "Cd", "Cd", "Cd", "Cd", "Cd", "Cd", "Cd", "Cd", "Cd", "Cd", "Cd", "Cd", "Cd", "Cd", "Cd", "Cd", "Cd", "Cd", "Cd", "Cd", "Cd", "Cd", "Cd", "Cd", "Cd", "Cd", "Cd", "Cd", "Cd", "Cd", "Cd", "Cd", "Cd", "Cd", "Cd"], "cartesian_positions_angstrom": [[-8.572, 14.169, -19.471], [-5.398, 9.836, -19.0], [-8.139, 10.652, -19.334], [-6.132, 12.924, -18.717], [-7.51, 7.79, -18.717], [3.398, 4.499, -18.586], [-4.096, 4.158, -19.011], [-1.4, 3.353, -18.9], [1.296, 2.446, -18.859], [-2.67, 9.006, -18.784], [-10.589, 11.883, -18.671], [-2.052, 6.171, -18.064], [0.686, 5.422, -18.238], [-4.827, 6.895, -17.949], [-8.39, 12.329, -16.606], [-5.408, 11.673, -16.249], [-5.9, 8.59, -15.875], [-9.294, 14.969, -15.426], [-11.355, 13.046, -16.084], [2.445, 5.505, -15.845], [-0.427, 6.36, -15.543], [-3.345, 6.866, -15.323], [-2.409, 4.112, -14.961], [-6.512, 14.361, -15.521], [0.452, 3.279, -15.171], [-8.073, 9.986, -14.921], [-5.63, 5.156, -15.322], [-3.85, 10.42, -14.499], [-8.127, 12.265, -13.408], [-0.012, 0.126, -13.337], [-4.138, 8.288, -13.213], [-3.986, 12.441, -13.082], [-0.106, 4.905, -12.964], [-0.101, 7.488, -12.86], [-10.331, 12.578, -11.96], [2.004, 4.208, -11.838], [-6.07, 12.577, -11.825], [-2.182, 4.171, -11.769], [-2.128, 8.361, -11.748], [-6.126, 8.37, -11.742], [2.114, 2.07, -10.512], [-10.385, 10.53, -10.52], [-2.029, 2.056, -10.399], [-6.19, 10.508, -10.431], [-2.042, 10.462, -10.387], [-2.17, 6.278, -10.371], [-8.312, 14.635, -8.926], [-8.324, 10.474, -8.891], [0.001, 6.251, -8.874], [0.067, 2.078, -8.855], [-4.142, 10.457, -8.829], [-4.192, 6.26, -8.761], [-8.347, 8.39, -7.287], [-8.344, 12.554, -7.304], [-4.178, 4.138, -7.261], [-4.176, 8.377, -7.252], [0.005, -0.017, -7.29], [0.005, 4.172, -7.284], [-6.264, 12.527, -5.906], [-10.439, 12.527, -5.906], [-2.088, 8.351, -5.906], [-6.264, 8.351, -5.906], [2.088, 4.176, -5.906], [-2.088, 4.176, -5.906], [-6.264, 10.439, -4.532], [-10.439, 10.439, -4.532], [-2.088, 6.264, -4.532], [-6.264, 6.264, -4.532], [-10.439, 14.615, -4.532], [2.088, 6.264, -4.532], [-4.176, 10.439, -2.952], [-8.351, 10.439, -2.952], [0.0, 6.264, -2.952], [-4.176, 6.264, -2.952], [-8.351, 14.615, -2.952], [0.0, 2.088, -2.952], [-8.351, 8.351, -1.374], [-8.351, 12.527, -1.374], [-4.176, 4.176, -1.374], [-4.176, 8.351, -1.374], [0.0, 0.0, -1.374], [0.0, 4.176, -1.374], [-6.264, 12.527, -0.0], [-10.439, 12.527, -0.0], [-2.088, 8.351, -0.0], [-6.264, 8.351, -0.0], [2.088, 4.176, -0.0], [-2.088, 4.176, -0.0], [-6.264, 10.439, 1.374], [-10.439, 10.439, 1.374], [-2.088, 6.264, 1.374], [-6.264, 6.264, 1.374], [-10.439, 14.615, 1.374], [2.088, 6.264, 1.374], [-4.176, 10.439, 2.953], [-8.351, 10.439, 2.953], [0.0, 6.264, 2.953], [-4.176, 6.264, 2.953], [-8.351, 14.615, 2.953], [0.0, 2.088, 2.953], [-8.351, 8.351, 4.532], [-8.351, 12.527, 4.532], [-4.176, 4.176, 4.532], [-4.176, 8.351, 4.532], [0.0, 0.0, 4.532], [0.0, 4.176, 4.532], [-6.264, 12.527, 5.905], [-10.439, 12.527, 5.905], [-2.088, 8.351, 5.905], [-6.264, 8.351, 5.905], [2.088, 4.176, 5.905], [-2.088, 4.176, 5.905], [-6.276, 10.442, 7.258], [-10.452, 10.438, 7.273], [-2.055, 6.265, 7.274], [-6.238, 6.266, 7.261], [-10.458, 14.609, 7.282], [2.088, 6.261, 7.284], [-4.17, 10.465, 8.79], [-8.358, 10.436, 8.837], [-4.144, 6.278, 8.827], [-8.365, 14.581, 8.848], [-0.011, 2.057, 8.872], [0.016, 6.252, 8.883], [-4.119, 8.399, 10.354], [-4.116, 4.207, 10.418], [-8.347, 8.341, 10.392], [4.139, 4.117, 10.441], [-8.363, 12.499, 10.44], [0.002, 4.143, 10.455], [-2.058, 8.535, 11.722], [-6.218, 8.418, 11.711], [-10.467, 12.417, 11.802], [-6.239, 12.494, 11.791], [-2.068, 4.209, 11.828], [2.073, 4.029, 11.834], [-6.215, 6.378, 13.11], [-10.449, 14.475, 13.174], [-6.251, 14.539, 13.233], [-2.173, 6.43, 13.24], [-6.394, 10.424, 13.166], [2.0, 6.216, 13.3], [-8.379, 14.316, 14.528], [-8.389, 9.871, 14.985], [-4.107, 11.058, 14.739], [-4.407, 5.838, 15.068], [0.231, 1.905, 15.131], [-1.571, 4.351, 15.287], [-0.067, 7.042, 15.452], [-2.753, 8.34, 15.462], [-5.697, 8.579, 15.336], [-6.649, 12.362, 15.64], [-9.802, 12.334, 15.794], [1.507, 4.549, 15.642], [-8.415, 16.096, 16.443], [-3.665, 4.803, 17.773], [-7.919, 11.112, 17.977], [-4.41, 7.618, 17.924], [-7.337, 8.281, 17.752], [-2.348, 9.74, 18.201], [-0.883, 4.154, 18.347], [1.892, 3.362, 18.383], [-5.813, 13.176, 18.586], [-5.158, 10.328, 18.749], [-1.669, 6.934, 18.688], [-8.609, 13.972, 18.849], [1.173, 6.274, 18.633], [-10.661, 11.87, 18.667], [-0.153, 1.376, 18.816], [-11.695, 12.719, 21.527], [-9.639, 14.801, 21.886], [0.166, 3.156, 21.874], [-2.554, 4.043, 21.838], [2.3, 5.198, 21.283], [-0.411, 6.063, 21.303], [-3.07, 7.038, 21.598], [-5.666, 8.026, 20.926], [-0.884, 9.162, 20.833], [-3.511, 10.101, 21.615], [-6.286, 11.019, 21.473], [-8.991, 11.878, 21.212], [-8.358, 8.912, 21.618], [-6.891, 13.944, 21.804], [-0.218, 1.271, 25.049], [1.892, 3.372, 24.599], [-0.77, 4.316, 24.92], [-3.409, 5.295, 24.758], [1.356, 6.31, 24.254], [-1.282, 7.324, 24.141], [-4.008, 8.263, 24.158], [-6.74, 9.144, 24.171], [-1.934, 10.347, 24.585], [-4.628, 11.188, 24.779], [-7.319, 12.086, 24.548], [-10.003, 12.937, 24.994], [-9.39, 9.996, 24.868], [-7.898, 15.084, 24.432]]}}, {"contact_face": "(0001)", "contact_strains_percent": [-0.4, -4.2], "area_angstrom2": 87.2, "formula": "As25Cd72Ga46Sb20", "electron_barrier_eV": 0.26, "hole_barrier_eV": 0.15, "interface_energy_J_per_m2": 0.57, "k_mesh": [6, 2, 1], "largest_force_eV_per_angstrom": 0.053, "relaxation_settled": true, "thickest_mixed_layer_angstrom": 0.0, "contact_atoms": 72, "contact_atoms_over_3.6_angstrom_from_the_semiconductors": 54, "structure_from_the_learned_potential": {"lattice_angstrom": [[4.176, 4.176, 0.0], [-12.527, 8.351, 0.0], [3.617, -3.58, 45.525]], "species": ["Cd", "Cd", "Cd", "Cd", "Cd", "Cd", "Cd", "Cd", "Cd", "Cd", "Cd", "Cd", "Cd", "Cd", "Cd", "Cd", "Cd", "Cd", "Cd", "Cd", "Cd", "Cd", "Cd", "Cd", "Ga", "Ga", "Ga", "As", "As", "As", "As", "As", "Ga", "Ga", "Ga", "Ga", "Ga", "Sb", "Sb", "Sb", "Sb", "Sb", "Ga", "Ga", "Ga", "Ga", "Ga", "As", "As", "As", "As", "As", "Ga", "Ga", "Ga", "Ga", "Ga", "Sb", "Sb", "Sb", "Sb", "Sb", "Ga", "Ga", "Ga", "Ga", "Ga", "As", "As", "As", "As", "As", "Ga", "Ga", "Ga", "Ga", "Ga", "Sb", "Sb", "Sb", "Sb", "Sb", "Ga", "Ga", "Ga", "Ga", "Ga", "As", "As", "As", "As", "As", "Ga", "Ga", "Ga", "Ga", "Ga", "Sb", "Sb", "Sb", "Sb", "Sb", "Ga", "Ga", "Ga", "Ga", "Ga", "As", "As", "As", "As", "As", "Ga", "Ga", "Ga", "Cd", "Cd", "Cd", "Cd", "Cd", "Cd", "Cd", "Cd", "Cd", "Cd", "Cd", "Cd", "Cd", "Cd", "Cd", "Cd", "Cd", "Cd", "Cd", "Cd", "Cd", "Cd", "Cd", "Cd", "Cd", "Cd", "Cd", "Cd", "Cd", "Cd", "Cd", "Cd", "Cd", "Cd", "Cd", "Cd", "Cd", "Cd", "Cd", "Cd", "Cd", "Cd", "Cd", "Cd", "Cd", "Cd", "Cd", "Cd"], "cartesian_positions_angstrom": [[-0.491, 4.698, -18.458], [0.044, 1.896, -18.387], [-4.154, 8.174, -18.695], [-7.688, 11.636, -18.599], [-3.391, 5.418, -18.326], [-9.035, 6.747, -18.239], [-6.221, 6.053, -18.043], [-1.288, 7.472, -18.324], [-9.723, 9.563, -18.013], [-6.922, 8.875, -17.966], [-2.68, 2.655, -17.852], [2.226, 4.048, -17.461], [-1.891, 4.923, -15.675], [-4.695, 5.857, -15.444], [-10.275, 7.821, -15.513], [-2.687, 8.021, -15.56], [-7.452, 6.847, -15.316], [-8.277, 10.147, -15.252], [-5.432, 9.047, -15.303], [1.369, 2.341, -15.256], [-1.48, 1.852, -15.161], [0.011, 7.001, -14.944], [-0.053, 4.287, -13.533], [-12.416, 8.393, -13.497], [-8.287, 8.322, -13.156], [-4.216, 7.514, -13.025], [-4.256, 4.867, -12.893], [2.098, 4.194, -11.994], [-2.14, 4.215, -11.844], [-10.342, 8.352, -11.835], [-6.242, 8.333, -11.789], [-2.17, 8.323, -11.786], [-2.117, 2.063, -10.545], [2.107, 2.15, -10.533], [-6.226, 10.468, -10.435], [-6.348, 6.242, -10.399], [-2.041, 6.235, -10.408], [-0.004, 2.095, -8.941], [-8.36, 10.464, -8.894], [-4.186, 6.253, -8.876], [0.042, 6.253, -8.848], [-8.38, 6.263, -8.79], [-8.357, 8.389, -7.279], [-4.172, 4.175, -7.285], [-4.18, 8.32, -7.27], [0.003, 0.03, -7.309], [0.003, 4.15, -7.297], [-10.439, 8.351, -5.906], [-2.088, 8.351, -5.906], [-6.264, 8.351, -5.906], [2.088, 4.176, -5.906], [-2.088, 4.176, -5.906], [-6.264, 10.439, -4.532], [-2.088, 6.264, -4.532], [-6.264, 6.264, -4.532], [-10.439, 10.439, -4.532], [-2.088, 2.088, -4.532], [-8.351, 6.264, -2.952], [0.0, 6.264, -2.952], [-4.176, 6.264, -2.952], [-8.351, 10.439, -2.952], [0.0, 2.088, -2.952], [-8.351, 8.351, -1.374], [-4.176, 4.176, -1.374], [-4.176, 8.351, -1.374], [0.0, 0.0, -1.374], [0.0, 4.176, -1.374], [-10.439, 8.351, -0.0], [-2.088, 8.351, -0.0], [-6.264, 8.351, -0.0], [2.088, 4.176, -0.0], [-2.088, 4.176, -0.0], [-6.264, 10.439, 1.374], [-2.088, 6.264, 1.374], [-6.264, 6.264, 1.374], [-10.439, 10.439, 1.374], [-2.088, 2.088, 1.374], [-8.351, 6.264, 2.953], [0.0, 6.264, 2.953], [-4.176, 6.264, 2.953], [-8.351, 10.439, 2.953], [0.0, 2.088, 2.953], [-8.351, 8.351, 4.532], [-4.176, 4.176, 4.532], [-4.176, 8.351, 4.532], [0.0, 0.0, 4.532], [0.0, 4.176, 4.532], [-10.439, 8.351, 5.905], [-2.088, 8.351, 5.905], [-6.264, 8.351, 5.905], [2.088, 4.176, 5.905], [-2.088, 4.176, 5.905], [-6.233, 10.434, 7.28], [-2.113, 6.267, 7.295], [-6.24, 6.267, 7.309], [-10.474, 10.436, 7.271], [-2.09, 2.092, 7.286], [-8.359, 10.406, 8.795], [-0.012, 6.303, 8.849], [-0.013, 2.074, 8.883], [-8.333, 6.254, 8.896], [-4.168, 6.257, 8.938], [-0.03, 4.222, 10.407], [-8.378, 12.439, 10.402], [-8.33, 8.386, 10.439], [-4.122, 8.365, 10.527], [-4.202, 4.144, 10.542], [2.054, 4.09, 11.788], [-10.462, 8.365, 11.797], [-6.268, 8.447, 11.833], [-2.051, 4.119, 11.843], [-6.252, 4.177, 11.984], [-1.399, 2.002, 12.896], [1.242, 2.044, 13.029], [-6.267, 10.494, 13.166], [-6.247, 6.369, 13.475], [-1.975, 6.208, 13.526], [0.718, 6.193, 14.936], [-4.477, 4.684, 15.088], [-3.969, 7.525, 15.289], [-9.772, 9.129, 15.259], [-8.64, 6.261, 15.253], [-7.802, 11.292, 15.311], [-6.834, 8.48, 15.518], [-0.445, 1.512, 15.451], [1.72, 3.51, 15.595], [-1.393, 4.316, 15.649], [-2.233, 8.452, 17.439], [-9.934, 7.656, 17.933], [-3.619, 3.553, 17.798], [-5.071, 9.022, 17.999], [1.186, 4.952, 18.319], [3.946, 4.181, 18.066], [-7.882, 9.726, 18.284], [-0.873, 2.838, 18.369], [1.882, 2.064, 18.665], [-7.175, 6.89, 18.545], [-4.39, 6.257, 18.43], [-1.588, 5.731, 18.419], [-9.374, 9.552, 21.605], [-6.62, 8.849, 21.124], [-7.303, 11.657, 20.854], [-8.732, 6.785, 21.315], [-5.945, 6.08, 21.652], [-3.154, 5.413, 21.262], [-0.35, 4.667, 21.152], [-3.81, 8.209, 20.805], [-1.035, 7.532, 20.993], [-2.462, 2.605, 21.212], [0.342, 1.859, 21.475], [2.454, 3.972, 21.273], [2.009, 2.302, 24.344], [-7.669, 9.946, 24.36], [4.117, 4.36, 24.419], [-9.785, 7.837, 24.303], [-6.978, 7.185, 24.698], [-4.22, 6.436, 24.213], [-1.455, 5.801, 23.886], [-4.923, 9.229, 23.869], [-2.148, 8.548, 24.365], [-3.536, 3.678, 24.707], [-0.798, 2.992, 24.142], [1.322, 5.099, 24.118]]}, "structure_relaxed_in_r2scan": {"lattice_angstrom": [[4.176, 4.176, 0.0], [-12.527, 8.351, 0.0], [3.59, -3.445, 45.985]], "species": ["Cd", "Cd", "Cd", "Cd", "Cd", "Cd", "Cd", "Cd", "Cd", "Cd", "Cd", "Cd", "Cd", "Cd", "Cd", "Cd", "Cd", "Cd", "Cd", "Cd", "Cd", "Cd", "Cd", "Cd", "Ga", "Ga", "Ga", "As", "As", "As", "As", "As", "Ga", "Ga", "Ga", "Ga", "Ga", "Sb", "Sb", "Sb", "Sb", "Sb", "Ga", "Ga", "Ga", "Ga", "Ga", "As", "As", "As", "As", "As", "Ga", "Ga", "Ga", "Ga", "Ga", "Sb", "Sb", "Sb", "Sb", "Sb", "Ga", "Ga", "Ga", "Ga", "Ga", "As", "As", "As", "As", "As", "Ga", "Ga", "Ga", "Ga", "Ga", "Sb", "Sb", "Sb", "Sb", "Sb", "Ga", "Ga", "Ga", "Ga", "Ga", "As", "As", "As", "As", "As", "Ga", "Ga", "Ga", "Ga", "Ga", "Sb", "Sb", "Sb", "Sb", "Sb", "Ga", "Ga", "Ga", "Ga", "Ga", "As", "As", "As", "As", "As", "Ga", "Ga", "Ga", "Cd", "Cd", "Cd", "Cd", "Cd", "Cd", "Cd", "Cd", "Cd", "Cd", "Cd", "Cd", "Cd", "Cd", "Cd", "Cd", "Cd", "Cd", "Cd", "Cd", "Cd", "Cd", "Cd", "Cd", "Cd", "Cd", "Cd", "Cd", "Cd", "Cd", "Cd", "Cd", "Cd", "Cd", "Cd", "Cd", "Cd", "Cd", "Cd", "Cd", "Cd", "Cd", "Cd", "Cd", "Cd", "Cd", "Cd", "Cd"], "cartesian_positions_angstrom": [[-0.532, 4.708, -18.708], [0.094, 1.917, -18.533], [-4.085, 8.216, -18.804], [-7.629, 11.626, -18.612], [-3.341, 5.486, -18.165], [-8.953, 6.765, -18.163], [-6.156, 6.004, -17.951], [-1.26, 7.507, -18.841], [-9.662, 9.597, -17.977], [-6.845, 8.872, -18.095], [-2.73, 2.656, -17.898], [2.185, 4.04, -17.68], [-1.797, 4.904, -15.659], [-4.514, 6.07, -15.463], [-10.302, 7.854, -15.551], [-2.434, 8.19, -14.943], [-7.404, 6.934, -15.331], [-8.219, 10.099, -15.197], [-5.306, 9.053, -15.355], [1.474, 2.432, -15.245], [-1.336, 1.757, -15.353], [0.208, 6.984, -14.922], [-0.055, 4.208, -13.487], [-12.441, 8.351, -13.51], [-8.283, 8.249, -13.111], [-4.31, 7.463, -12.877], [-4.316, 4.886, -12.864], [2.102, 4.177, -11.954], [-2.177, 4.152, -11.852], [-10.366, 8.369, -11.832], [-6.286, 8.363, -11.702], [-2.224, 8.307, -11.737], [-2.126, 2.035, -10.519], [2.097, 2.143, -10.511], [-6.251, 10.52, -10.396], [-6.378, 6.248, -10.347], [-2.065, 6.176, -10.402], [-0.013, 2.09, -8.93], [-8.38, 10.463, -8.875], [-4.197, 6.235, -8.867], [0.024, 6.235, -8.848], [-8.409, 6.265, -8.758], [-8.354, 8.392, -7.263], [-4.177, 4.159, -7.28], [-4.182, 8.31, -7.263], [-0.0, 0.026, -7.301], [0.0, 4.144, -7.29], [-10.439, 8.351, -5.906], [-2.088, 8.351, -5.906], [-6.264, 8.351, -5.906], [2.088, 4.176, -5.906], [-2.088, 4.176, -5.906], [-6.264, 10.439, -4.532], [-2.088, 6.264, -4.532], [-6.264, 6.264, -4.532], [-10.439, 10.439, -4.532], [-2.088, 2.088, -4.532], [-8.351, 6.264, -2.952], [0.0, 6.264, -2.952], [-4.176, 6.264, -2.952], [-8.351, 10.439, -2.952], [0.0, 2.088, -2.952], [-8.351, 8.351, -1.374], [-4.176, 4.176, -1.374], [-4.176, 8.351, -1.374], [0.0, 0.0, -1.374], [0.0, 4.176, -1.374], [-10.439, 8.351, -0.0], [-2.088, 8.351, -0.0], [-6.264, 8.351, -0.0], [2.088, 4.176, -0.0], [-2.088, 4.176, -0.0], [-6.264, 10.439, 1.374], [-2.088, 6.264, 1.374], [-6.264, 6.264, 1.374], [-10.439, 10.439, 1.374], [-2.088, 2.088, 1.374], [-8.351, 6.264, 2.953], [0.0, 6.264, 2.953], [-4.176, 6.264, 2.953], [-8.351, 10.439, 2.953], [0.0, 2.088, 2.953], [-8.351, 8.351, 4.532], [-4.176, 4.176, 4.532], [-4.176, 8.351, 4.532], [0.0, 0.0, 4.532], [0.0, 4.176, 4.532], [-10.439, 8.351, 5.905], [-2.088, 8.351, 5.905], [-6.264, 8.351, 5.905], [2.088, 4.176, 5.905], [-2.088, 4.176, 5.905], [-6.225, 10.437, 7.257], [-2.116, 6.264, 7.285], [-6.237, 6.264, 7.292], [-10.483, 10.433, 7.259], [-2.102, 2.088, 7.276], [-8.354, 10.391, 8.749], [-0.024, 6.292, 8.841], [-0.029, 2.072, 8.865], [-8.327, 6.24, 8.859], [-4.172, 6.252, 8.918], [-0.078, 4.206, 10.397], [-8.384, 12.419, 10.343], [-8.276, 8.368, 10.374], [-4.117, 8.364, 10.487], [-4.222, 4.143, 10.506], [2.039, 4.052, 11.75], [-10.434, 8.335, 11.681], [-6.246, 8.427, 11.794], [-2.107, 4.106, 11.838], [-6.26, 4.182, 11.929], [-1.381, 1.97, 12.851], [1.207, 1.962, 12.877], [-6.372, 10.504, 13.077], [-6.257, 6.348, 13.456], [-2.005, 6.22, 13.487], [0.708, 6.39, 14.894], [-4.494, 4.838, 15.22], [-3.854, 7.652, 15.253], [-9.743, 9.216, 15.163], [-8.66, 6.329, 15.125], [-7.731, 11.327, 15.271], [-6.77, 8.471, 15.455], [-0.246, 1.667, 15.426], [1.858, 3.751, 15.087], [-1.37, 4.401, 15.648], [-2.168, 8.436, 17.611], [-9.905, 7.715, 17.966], [-3.55, 3.529, 17.902], [-4.985, 9.079, 17.879], [1.29, 4.95, 18.77], [3.936, 4.203, 17.892], [-7.829, 9.768, 18.05], [-0.739, 2.866, 18.169], [1.984, 2.114, 18.719], [-7.125, 6.933, 18.487], [-4.3, 6.326, 18.464], [-1.491, 5.717, 18.575], [-9.365, 9.492, 21.631], [-6.668, 8.855, 20.789], [-7.321, 11.656, 20.756], [-8.847, 6.698, 21.675], [-5.98, 6.063, 21.39], [-3.166, 5.352, 21.149], [-0.368, 4.633, 21.674], [-3.861, 8.174, 21.13], [-1.055, 7.461, 21.585], [-2.432, 2.596, 21.144], [0.352, 1.877, 21.284], [2.532, 3.97, 21.673], [1.957, 2.311, 24.229], [-7.722, 9.994, 24.289], [4.1, 4.42, 24.642], [-9.811, 7.882, 24.749], [-7.042, 7.145, 24.136], [-4.292, 6.407, 24.155], [-1.541, 5.819, 24.234], [-4.998, 9.228, 24.73], [-2.172, 8.563, 24.984], [-3.564, 3.714, 25.117], [-0.808, 3.019, 24.703], [1.278, 5.204, 24.218]]}}, {"contact_face": "(0001)", "contact_strains_percent": [-2.4, -6.1], "area_angstrom2": 104.6, "formula": "As30Cd90Ga50Sb24", "electron_barrier_eV": 0.46, "hole_barrier_eV": -0.05, "interface_energy_J_per_m2": 0.36, "rough_electron_barriers_at_the_semiconductors_upper_and_lower_faces_from_the_field_in_its_middle_eV": [0.38, 0.55], "k_mesh": [4, 2, 1], "largest_force_eV_per_angstrom": 0.035, "relaxation_settled": true, "thickest_mixed_layer_angstrom": 0.0, "contact_atoms": 90, "contact_atoms_over_3.6_angstrom_from_the_semiconductors": 72, "structure_from_the_learned_potential": {"lattice_angstrom": [[-8.351, 0.0, 0.0], [-4.176, -12.527, 0.0], [5.879, 5.557, 45.603]], "species": ["Cd", "Cd", "Cd", "Cd", "Cd", "Cd", "Cd", "Cd", "Cd", "Cd", "Cd", "Cd", "Cd", "Cd", "Cd", "Cd", "Cd", "Cd", "Cd", "Cd", "Cd", "Cd", "Cd", "Cd", "Cd", "Cd", "Cd", "Cd", "Cd", "Cd", "As", "As", "As", "As", "As", "As", "Ga", "Ga", "Ga", "Ga", "Ga", "Ga", "Sb", "Sb", "Sb", "Sb", "Sb", "Sb", "Ga", "Ga", "Ga", "Ga", "Ga", "Ga", "As", "As", "As", "As", "As", "As", "Ga", "Ga", "Ga", "Ga", "Ga", "Ga", "Sb", "Sb", "Sb", "Sb", "Sb", "Sb", "Ga", "Ga", "Ga", "Ga", "Ga", "Ga", "As", "As", "As", "As", "As", "As", "Ga", "Ga", "Ga", "Ga", "Ga", "Ga", "Sb", "Sb", "Sb", "Sb", "Sb", "Sb", "Ga", "Ga", "Ga", "Ga", "Ga", "Ga", "As", "As", "As", "As", "As", "As", "Ga", "Ga", "Ga", "Ga", "Ga", "Ga", "Sb", "Sb", "Sb", "Sb", "Sb", "Sb", "Ga", "Ga", "Ga", "Ga", "Ga", "Ga", "As", "As", "As", "As", "As", "As", "Ga", "Ga", "Cd", "Cd", "Cd", "Cd", "Cd", "Cd", "Cd", "Cd", "Cd", "Cd", "Cd", "Cd", "Cd", "Cd", "Cd", "Cd", "Cd", "Cd", "Cd", "Cd", "Cd", "Cd", "Cd", "Cd", "Cd", "Cd", "Cd", "Cd", "Cd", "Cd", "Cd", "Cd", "Cd", "Cd", "Cd", "Cd", "Cd", "Cd", "Cd", "Cd", "Cd", "Cd", "Cd", "Cd", "Cd", "Cd", "Cd", "Cd", "Cd", "Cd", "Cd", "Cd", "Cd", "Cd", "Cd", "Cd", "Cd", "Cd", "Cd", "Cd"], "cartesian_positions_angstrom": [[-4.458, -11.274, -18.339], [-3.179, -6.02, -18.063], [-4.819, -2.642, -18.012], [-7.646, -1.709, -18.19], [-9.226, -4.202, -18.036], [-6.199, -5.262, -17.812], [-7.427, -10.458, -18.405], [-2.265, -1.201, -17.988], [-5.156, -8.376, -18.193], [-10.484, -9.238, -18.33], [-9.799, -12.127, -18.517], [-8.081, -7.526, -18.055], [-6.228, -3.531, -15.424], [-6.24, -11.934, -15.59], [-2.187, -4.769, -15.474], [-8.96, -10.505, -15.617], [-4.755, -6.381, -15.444], [-3.579, -2.054, -15.388], [-7.818, -6.188, -15.417], [-8.941, -2.16, -15.497], [-3.622, -10.356, -15.582], [-10.364, -7.802, -15.64], [-6.363, -8.962, -15.495], [-6.308, -0.53, -15.596], [-4.152, -4.203, -13.349], [-4.208, -0.015, -13.382], [-8.356, -4.18, -13.347], [-0.014, 0.024, -13.437], [-4.174, -8.366, -13.377], [-8.363, -8.338, -13.383], [-6.298, 0.011, -11.854], [-6.251, -4.173, -11.826], [-2.077, -4.173, -11.799], [-6.269, -8.357, -11.834], [-10.442, -8.353, -11.842], [-2.094, 0.017, -11.865], [-6.267, -2.074, -10.485], [-6.262, -6.268, -10.476], [-10.449, -10.44, -10.483], [-2.088, -2.063, -10.481], [-2.084, -6.27, -10.469], [-6.272, -10.442, -10.482], [-8.352, -2.081, -8.872], [-4.185, -10.436, -8.872], [-4.178, -2.078, -8.876], [-8.359, -10.441, -8.874], [-8.348, -6.266, -8.867], [-4.175, -6.265, -8.869], [-8.351, -8.355, -7.293], [-8.352, -4.171, -7.295], [-4.176, -8.351, -7.291], [-4.175, -4.17, -7.298], [-8.352, -12.523, -7.292], [0.001, 0.005, -7.293], [-10.439, -8.351, -5.906], [-2.088, -4.176, -5.906], [-6.264, -8.351, -5.906], [-6.264, -4.176, -5.906], [-10.439, -12.527, -5.906], [-6.264, -12.527, -5.906], [-10.439, -10.439, -4.532], [-10.439, -6.264, -4.532], [-6.264, -10.439, -4.532], [-6.264, -6.264, -4.532], [-6.264, -2.088, -4.532], [-2.088, -2.088, -4.532], [-8.351, -10.439, -2.952], [-8.351, -6.264, -2.952], [-4.176, -10.439, -2.952], [-4.176, -6.264, -2.952], [-4.176, -2.088, -2.952], [-8.351, -2.088, -2.952], [-8.351, -8.351, -1.374], [-8.351, -4.176, -1.374], [-4.176, -8.351, -1.374], [-4.176, -4.176, -1.374], [-8.351, -12.527, -1.374], [0.0, 0.0, -1.374], [-10.439, -8.351, -0.0], [-2.088, -4.176, -0.0], [-6.264, -8.351, -0.0], [-6.264, -4.176, -0.0], [-10.439, -12.527, -0.0], [-6.264, -12.527, -0.0], [-10.439, -10.439, 1.374], [-10.439, -6.264, 1.374], [-6.264, -10.439, 1.374], [-6.264, -6.264, 1.374], [-6.264, -2.088, 1.374], [-2.088, -2.088, 1.374], [-8.351, -10.439, 2.953], [-8.351, -6.264, 2.953], [-4.176, -10.439, 2.953], [-4.176, -6.264, 2.953], [-4.176, -2.088, 2.953], [-8.351, -2.088, 2.953], [-8.351, -8.351, 4.532], [-8.351, -4.176, 4.532], [-4.176, -8.351, 4.532], [-4.176, -4.176, 4.532], [-8.351, -12.527, 4.532], [0.0, 0.0, 4.532], [-10.439, -8.351, 5.905], [-2.088, -4.176, 5.905], [-6.264, -8.351, 5.905], [-6.264, -4.176, 5.905], [-10.439, -12.527, 5.905], [-6.264, -12.527, 5.905], [-10.444, -10.434, 7.302], [-10.441, -6.271, 7.271], [-6.264, -10.443, 7.305], [-6.264, -6.273, 7.289], [-6.268, -2.078, 7.294], [-2.096, -2.079, 7.272], [-4.165, -6.325, 8.858], [-8.372, -2.034, 8.865], [-4.17, -2.067, 8.866], [-8.364, -6.296, 8.857], [-8.355, -10.434, 8.889], [-4.177, -10.442, 8.907], [-4.117, -4.206, 10.367], [-8.416, -4.163, 10.366], [-8.37, -8.356, 10.503], [-8.334, -12.518, 10.493], [-4.143, -8.371, 10.536], [-4.195, -12.51, 10.539], [-6.267, -4.189, 11.668], [-2.09, -4.204, 11.79], [-6.266, -8.234, 11.888], [-6.25, -0.146, 11.897], [-10.414, -8.503, 11.913], [-6.293, -12.364, 11.898], [-6.338, -6.11, 13.147], [-6.142, -2.282, 13.156], [-10.297, -6.294, 13.272], [-2.28, -2.064, 13.174], [-6.483, -10.349, 13.562], [-10.236, -10.56, 13.548], [-8.279, -3.093, 14.866], [-4.322, -5.379, 14.974], [-1.701, -0.671, 15.592], [-2.653, -7.808, 15.583], [-5.604, -8.049, 15.204], [-7.106, -0.426, 15.086], [-8.548, -11.938, 15.731], [-8.089, -6.042, 15.216], [-4.2, -10.507, 15.687], [-4.363, -2.392, 15.188], [-8.331, -9.062, 15.556], [-2.031, -4.203, 16.664], [-6.295, -11.533, 17.926], [-10.307, -9.477, 17.851], [-7.624, -4.143, 17.694], [-6.183, -6.674, 17.762], [-3.409, -6.543, 18.394], [-6.191, -1.451, 17.662], [-3.41, -1.624, 18.383], [-0.613, -1.703, 18.389], [-4.766, -4.06, 17.642], [-11.901, -11.652, 19.057], [-4.83, -9.109, 18.493], [-9.041, -11.78, 19.137], [-9.014, -6.766, 18.032], [-7.659, -9.199, 19.124], [-1.838, -6.545, 20.958], [-4.66, -6.499, 21.269], [-3.202, -9.182, 21.058], [-7.394, -6.64, 20.725], [-5.989, -8.963, 21.946], [-4.665, -11.6, 22.369], [-8.899, -8.792, 22.272], [-7.382, -11.475, 21.536], [-1.854, -1.506, 21.35], [-10.18, -11.493, 22.182], [-4.634, -1.628, 22.014], [-3.194, -3.946, 20.298], [-7.318, -1.367, 21.063], [-5.975, -3.917, 20.502], [-8.761, -3.988, 20.629], [-1.734, -4.436, 23.388], [-4.521, -4.412, 23.503], [-3.032, -7.005, 23.877], [-7.298, -4.521, 23.433], [-5.88, -6.832, 24.568], [-4.476, -9.432, 24.702], [-8.742, -6.611, 25.008], [-7.282, -9.511, 24.737], [-5.944, -12.181, 25.218], [-10.041, -9.36, 25.061], [-8.696, -12.134, 24.722], [-3.121, -2.26, 24.791], [-11.472, -12.021, 25.115], [-5.997, -2.263, 24.984], [-0.324, -1.976, 24.115]]}, "structure_relaxed_in_r2scan": {"lattice_angstrom": [[-8.351, 0.0, 0.0], [-4.176, -12.527, 0.0], [5.842, 5.419, 45.633]], "species": ["Cd", "Cd", "Cd", "Cd", "Cd", "Cd", "Cd", "Cd", "Cd", "Cd", "Cd", "Cd", "Cd", "Cd", "Cd", "Cd", "Cd", "Cd", "Cd", "Cd", "Cd", "Cd", "Cd", "Cd", "Cd", "Cd", "Cd", "Cd", "Cd", "Cd", "As", "As", "As", "As", "As", "As", "Ga", "Ga", "Ga", "Ga", "Ga", "Ga", "Sb", "Sb", "Sb", "Sb", "Sb", "Sb", "Ga", "Ga", "Ga", "Ga", "Ga", "Ga", "As", "As", "As", "As", "As", "As", "Ga", "Ga", "Ga", "Ga", "Ga", "Ga", "Sb", "Sb", "Sb", "Sb", "Sb", "Sb", "Ga", "Ga", "Ga", "Ga", "Ga", "Ga", "As", "As", "As", "As", "As", "As", "Ga", "Ga", "Ga", "Ga", "Ga", "Ga", "Sb", "Sb", "Sb", "Sb", "Sb", "Sb", "Ga", "Ga", "Ga", "Ga", "Ga", "Ga", "As", "As", "As", "As", "As", "As", "Ga", "Ga", "Ga", "Ga", "Ga", "Ga", "Sb", "Sb", "Sb", "Sb", "Sb", "Sb", "Ga", "Ga", "Ga", "Ga", "Ga", "Ga", "As", "As", "As", "As", "As", "As", "Ga", "Ga", "Cd", "Cd", "Cd", "Cd", "Cd", "Cd", "Cd", "Cd", "Cd", "Cd", "Cd", "Cd", "Cd", "Cd", "Cd", "Cd", "Cd", "Cd", "Cd", "Cd", "Cd", "Cd", "Cd", "Cd", "Cd", "Cd", "Cd", "Cd", "Cd", "Cd", "Cd", "Cd", "Cd", "Cd", "Cd", "Cd", "Cd", "Cd", "Cd", "Cd", "Cd", "Cd", "Cd", "Cd", "Cd", "Cd", "Cd", "Cd", "Cd", "Cd", "Cd", "Cd", "Cd", "Cd", "Cd", "Cd", "Cd", "Cd", "Cd", "Cd"], "cartesian_positions_angstrom": [[-4.517, -11.205, -18.282], [-3.2, -5.996, -18.105], [-4.791, -2.639, -18.071], [-7.632, -1.68, -18.214], [-9.404, -4.029, -18.104], [-6.19, -5.2, -17.767], [-7.445, -10.328, -18.42], [-2.29, -1.065, -17.987], [-5.23, -8.292, -18.226], [-10.541, -9.138, -18.328], [-9.825, -12.043, -18.398], [-8.166, -7.362, -18.156], [-6.194, -3.54, -15.326], [-6.171, -11.934, -15.512], [-2.126, -4.799, -15.415], [-8.885, -10.534, -15.57], [-4.684, -6.42, -15.505], [-3.544, -2.079, -15.404], [-7.759, -6.217, -15.394], [-8.895, -2.18, -15.524], [-3.542, -10.391, -15.502], [-10.307, -7.822, -15.562], [-6.298, -8.975, -15.331], [-6.266, -0.557, -15.488], [-4.137, -4.267, -13.338], [-4.178, -0.01, -13.344], [-8.377, -4.17, -13.332], [-0.001, 0.003, -13.401], [-4.141, -8.344, -13.353], [-8.371, -8.313, -13.343], [-6.283, -0.004, -11.836], [-6.252, -4.185, -11.839], [-2.084, -4.193, -11.776], [-6.257, -8.389, -11.834], [-10.433, -8.36, -11.801], [-2.074, -0.008, -11.835], [-6.263, -2.083, -10.479], [-6.267, -6.289, -10.486], [-10.447, -10.453, -10.461], [-2.092, -2.085, -10.46], [-2.08, -6.276, -10.438], [-6.274, -10.46, -10.462], [-8.348, -2.093, -8.877], [-4.184, -10.446, -8.871], [-4.182, -2.089, -8.873], [-8.358, -10.45, -8.87], [-8.339, -6.272, -8.865], [-4.183, -6.271, -8.874], [-8.349, -8.361, -7.289], [-8.35, -4.178, -7.291], [-4.179, -8.358, -7.29], [-4.178, -4.18, -7.293], [-8.354, -12.532, -7.288], [0.001, -0.006, -7.291], [-10.439, -8.351, -5.906], [-2.088, -4.176, -5.906], [-6.264, -8.351, -5.906], [-6.264, -4.176, -5.906], [-10.439, -12.527, -5.906], [-6.264, -12.527, -5.906], [-10.439, -10.439, -4.532], [-10.439, -6.264, -4.532], [-6.264, -10.439, -4.532], [-6.264, -6.264, -4.532], [-6.264, -2.088, -4.532], [-2.088, -2.088, -4.532], [-8.351, -10.439, -2.952], [-8.351, -6.264, -2.952], [-4.176, -10.439, -2.952], [-4.176, -6.264, -2.952], [-4.176, -2.088, -2.952], [-8.351, -2.088, -2.952], [-8.351, -8.351, -1.374], [-8.351, -4.176, -1.374], [-4.176, -8.351, -1.374], [-4.176, -4.176, -1.374], [-8.351, -12.527, -1.374], [0.0, 0.0, -1.374], [-10.439, -8.351, -0.0], [-2.088, -4.176, -0.0], [-6.264, -8.351, -0.0], [-6.264, -4.176, -0.0], [-10.439, -12.527, -0.0], [-6.264, -12.527, -0.0], [-10.439, -10.439, 1.374], [-10.439, -6.264, 1.374], [-6.264, -10.439, 1.374], [-6.264, -6.264, 1.374], [-6.264, -2.088, 1.374], [-2.088, -2.088, 1.374], [-8.351, -10.439, 2.953], [-8.351, -6.264, 2.953], [-4.176, -10.439, 2.953], [-4.176, -6.264, 2.953], [-4.176, -2.088, 2.953], [-8.351, -2.088, 2.953], [-8.351, -8.351, 4.532], [-8.351, -4.176, 4.532], [-4.176, -8.351, 4.532], [-4.176, -4.176, 4.532], [-8.351, -12.527, 4.532], [0.0, 0.0, 4.532], [-10.439, -8.351, 5.905], [-2.088, -4.176, 5.905], [-6.264, -8.351, 5.905], [-6.264, -4.176, 5.905], [-10.439, -12.527, 5.905], [-6.264, -12.527, 5.905], [-10.445, -10.432, 7.296], [-10.44, -6.271, 7.266], [-6.258, -10.446, 7.298], [-6.266, -6.273, 7.284], [-6.266, -2.081, 7.29], [-2.091, -2.081, 7.272], [-4.164, -6.324, 8.85], [-8.368, -2.044, 8.864], [-4.168, -2.07, 8.864], [-8.364, -6.295, 8.853], [-8.353, -10.439, 8.875], [-4.174, -10.442, 8.897], [-4.119, -4.21, 10.362], [-8.424, -4.172, 10.364], [-8.382, -8.363, 10.481], [-8.322, -12.517, 10.476], [-4.151, -8.369, 10.513], [-4.188, -12.514, 10.514], [-6.271, -4.197, 11.664], [-2.096, -4.223, 11.79], [-6.273, -8.228, 11.857], [-6.246, -0.14, 11.871], [-10.423, -8.499, 11.875], [-6.276, -12.383, 11.864], [-6.326, -6.124, 13.155], [-6.123, -2.269, 13.135], [-10.262, -6.32, 13.29], [-2.27, -2.073, 13.175], [-6.49, -10.349, 13.513], [-10.314, -10.548, 13.542], [-8.299, -3.167, 14.767], [-4.258, -5.342, 14.929], [-1.646, -0.734, 15.595], [-2.658, -7.855, 15.59], [-5.626, -8.018, 15.191], [-7.061, -0.448, 15.068], [-8.473, -11.955, 15.658], [-8.106, -6.06, 15.246], [-4.244, -10.524, 15.578], [-4.35, -2.42, 15.187], [-8.358, -9.084, 15.51], [-2.005, -4.176, 16.87], [-6.252, -11.566, 17.917], [-10.262, -9.41, 17.984], [-7.59, -4.154, 17.7], [-6.18, -6.684, 17.856], [-3.396, -6.554, 18.396], [-6.157, -1.462, 17.655], [-3.373, -1.658, 18.325], [-0.572, -1.722, 18.379], [-4.771, -4.091, 17.67], [-11.849, -11.655, 19.056], [-4.791, -9.138, 18.393], [-8.968, -11.786, 19.084], [-9.002, -6.768, 18.096], [-7.577, -9.192, 19.174], [-1.856, -6.46, 20.955], [-4.672, -6.459, 21.259], [-3.284, -9.149, 21.066], [-7.415, -6.569, 20.764], [-6.0, -8.865, 22.074], [-4.715, -11.584, 22.444], [-8.936, -8.75, 22.218], [-7.404, -11.356, 21.514], [-1.909, -1.375, 21.153], [-10.196, -11.444, 22.112], [-4.648, -1.563, 22.091], [-3.229, -3.887, 20.349], [-7.316, -1.31, 21.003], [-5.993, -3.879, 20.64], [-8.784, -3.919, 20.642], [-1.716, -4.486, 23.551], [-4.518, -4.461, 23.571], [-3.043, -7.079, 23.79], [-7.298, -4.563, 23.494], [-5.837, -6.832, 24.756], [-4.498, -9.455, 24.75], [-8.741, -6.693, 25.024], [-7.301, -9.526, 24.718], [-5.955, -12.202, 25.32], [-10.052, -9.396, 25.018], [-8.72, -12.144, 24.736], [-3.116, -2.214, 24.683], [-11.495, -12.023, 25.108], [-6.033, -2.261, 24.98], [-0.298, -1.895, 23.829]]}}], "notes_on_the_results": {"notes": ["in cell 1 the two interfaces together are rich in the semiconductor's anions, as the search could choose among a face's endings and add atoms; a real contact with fewer to draw on could have another barrier", "the chemical potentials given are in the middle of the range that the two crystals allow; the search could add or remove atoms at those, as if from a reservoir, and the interface energy includes what that gained; had the two crystals been their only source, with pure elements left over, the same cells would give about 0.8 J/m², or less if those elements reacted in turn", "at hole barriers under −0.03 eV the Fermi level is inside r²SCAN's own valence band, whose holes may hold the barrier up", "in 1 of its 4 cells the two crystals have mixed, so the interface isn't abrupt: the barrier there is that of the mixed layer found, and not of the contact's own crystal and face, and the interface energy includes the heat of that reaction, as far as this thin cell and short search let it go", "in cell 4 the thin contact has sheared, changed its structure or lost its order, as most atoms in its middle have left its crystal's sites, and the interface energy includes what that gained"]}, "run_times": ["structure search with the learned potential PET-MAD, 4 runs (108 to 197 atoms): 497 to 778 s each on 16 vCPUs (AMD EPYC, Intel Xeon).", "r²SCAN relaxation in our DFT code (108 atoms): 270 s on 16 vCPUs (AMD EPYC).", "r²SCAN single point in our DFT code (108 atoms): 1,281 s on 16 vCPUs (AMD EPYC).", "r²SCAN relaxation in our DFT code, 3 runs (163 to 197 atoms): 315 to 693 s each on 60 vCPUs (AMD EPYC).", "r²SCAN single point in our DFT code, 3 runs (163 to 197 atoms): 199 to 237 s each on 60 vCPUs (AMD EPYC)."]}